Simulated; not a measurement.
{"formula": "K4Hf5O12", "space_group": "P-3m1", "property": "elastic stiffness", "method": {"name": "r²SCAN, from the stresses under strains of about 1% with the atoms relaxed, at 0 K", "program": "dft", "known_error": "In our tests of r²SCAN on semiconductors and insulators without moments, the bulk modulus was typically 6% from the measured one (167 crystals), and the shear modulus 4%, mostly too high (57)."}, "notes": ["The constants are the independent ones, in Voigt's notation, with x along a and y in the plane of a and b.", "The first three moduli are a polycrystal's, as Hill's means of Reuss's and Voigt's bounds, and they give the sound speeds and the Debye temperature. The hydrostatic bulk modulus is a single crystal's, in the limit of zero pressure. The minimum conductivity is Cahill's estimate of what vibrations alone would carry in the same solid fully disordered, at high temperature, and isn't the crystal's.", "An elastically stable crystal can still have unstable vibrations.", "The values leave out spin–orbit coupling.", "The remaining notes are on the crystal's structure and ground state.", "The gap in r²SCAN is typically 20 to 30% too narrow, by our tests."], "structure": {"cell": {"a": 5.786, "c": 10.372}, "sites": [["K", "2c", 0, 0, 0.3221], ["K", "2d", "1/3", "2/3", 0.1126], ["Hf", "1a", 0, 0, 0], ["Hf", "2d", "1/3", "2/3", 0.4762], ["Hf", "2d", "1/3", "2/3", 0.7835], ["O", "6i", 0.1651, 0.8349, 0.8787], ["O", "6i", 0.4904, 0.5096, 0.6227]], "relaxed_in": "r²SCAN", "starting_structure": "a calculated one from the Materials Project"}, "values": {"bulk_modulus_GPa": 147, "shear_modulus_GPa": 65.6, "young_modulus_GPa": 171, "poisson_ratio": 0.31, "elastically_stable": true, "elastic_constants_GPa": {"C11": 262, "C12": 101, "C13": 83.4, "C33": 263, "C44": 46.0, "C14": 8.6}, "density_g_per_cm3": 6.85, "hydrostatic_bulk_modulus_GPa": 147, "bulk_modulus_bounds_GPa": [147, 147], "shear_modulus_bounds_GPa": [62.1, 69.1], "universal_anisotropy_index": 0.57, "bulk_over_shear_modulus": 2.24, "young_moduli_along_x_y_z_GPa": [209, 209, 225], "linear_compressibilities_along_x_y_z_per_TPa": [2.21, 2.21, 2.4], "longitudinal_sound_speed_km_per_s": 5.85, "transverse_sound_speed_km_per_s": 3.09, "mean_sound_speed_km_per_s": 3.46, "debye_temperature_K": 424, "minimum_lattice_thermal_conductivity_W_per_m_K": 1.1}, "ground_state": {"method": "r²SCAN", "program": "dft", "energy_above_hull_meV_per_atom": 0, "magnetic_order": "none"}, "run_times": {"this_property": ["r²SCAN relaxation in a fixed cell for the elastic constants, 5 runs (21 atoms, 75 k-points): from 26 s (3 steps) to 61 s (5 steps) on 4 vCPUs, summing to 3.6 min."]}}